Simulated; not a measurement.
{"formula": "ZrTeSe4", "space_group": "C2/m", "property": "effective masses", "method": {"name": "r²SCAN+rVV10 without spin–orbit coupling or phonons, as the bare bands' conductivity masses, averaged over each edge's carriers at 300 K", "program": "The DFT code and BoltzTraP2 26.3.1", "known_error": "In our tests against HSE06 with spin–orbit coupling, r²SCAN's mean masses were 8% off for the electrons of 12 semiconductors and 13% off for the holes of nine, which were mostly too light."}, "notes": ["The layers lie in the bc plane.", "A carrier's mass is the harmonic mean over directions.", "The distance to the next band is the least at one k-point, among the states within 0.1 eV of the edge.", "Spin–orbit coupling on its heavy atoms can change the masses markedly.", "Coordinates of k are in the reciprocal axes of the conventional cell.", "The remaining notes are on the crystal's structure and ground state.", "Without spin–orbit coupling, a narrow gap in r²SCAN+rVV10 of a compound of Sb, Te, Hg or Tl can be too wide as well as too narrow.", "With spin–orbit coupling a gap in r²SCAN+rVV10 is usually too narrow, so it needn't be nearer the real one than the gap without."], "structure": {"cell": {"a": 13.99, "b": 3.855, "c": 6.821, "beta": 118.74}, "sites": [["Zr", "2a", 0, 0, 0], ["Te", "2d", 0, 0.5, 0.5], ["Se", "4i", 0.1309, 0, 0.808], ["Se", "4i", 0.374, 0, 0.7133]], "relaxed_in": "r²SCAN+rVV10", "starting_structure": "a calculated one from the Alexandria database"}, "values": {"electron_mass_mₑ": 0.22, "electron_masses_by_direction_mₑ": {"along b": 0.15, "at 13° from the normal to the ab plane": 0.18, "at 13° from a": 0.77}, "electron_mass_within_layers_mₑ": 0.17, "electron_density_of_states_mass_mₑ": 0.25, "effective_density_of_conduction_states_at_300_K_per_cm3": 3.2e+18, "conduction_bottom_at": "zone-boundary point k = (0, 0, 0.5)", "distance_to_the_next_conduction_band_eV": 0.23, "hole_mass_mₑ": 0.22, "hole_masses_by_direction_mₑ": {"at 6° from c": 0.12, "along b": 0.31, "at 6° from the normal to the bc plane": 0.6}, "hole_mass_within_layers_mₑ": 0.17, "hole_density_of_states_mass_mₑ": 0.25, "effective_density_of_valence_states_at_300_K_per_cm3": 3.2e+18, "valence_top_at": "zone-boundary point k = (0, 0, 0.5)", "distance_to_the_next_valence_band_eV": 0.79}, "ground_state": {"method": "r²SCAN+rVV10", "program": "dft", "energy_above_hull_meV_per_atom": 65, "magnetic_order": "none"}, "run_times": {"this_property": ["r²SCAN+rVV10 single point with band energies (6 atoms, 135 k-points, bands at 95 k-points): 24 s on 4 vCPUs (Intel Xeon).", "r²SCAN+rVV10 single point with band energies, 4 runs (6 atoms, 135 k-points): from 8 s to 10 s (both of those: bands at 320 k-points) on 16 vCPUs (AMD EPYC), summing to 37 s.", "BoltzTraP2, band interpolation and Boltzmann transport (6 atoms, 4 bands, 605 irreducible k-points): 9 s on 4 vCPUs (AMD EPYC).", "Together these used 12 vCPU-minutes."]}}